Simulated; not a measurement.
{"material": "amorphous Y₀.₈Sc₀.₂O₁.₀₉N₀.₂₇ on GaN", "family": "amorphous insulators on GaN and silicon carbide", "design": {"channel": "GaN", "host": "Y", "guest": "Sc", "share": 0.2, "nitrogen": 0.2}, "what": "one periodic stack of amorphous Y₀.₈Sc₀.₂O₁.₀₉N₀.₂₇ and GaN(0001), with two interfaces", "formula": "Ga120Sc9Y36H18N133O57", "method": "Quenched from the melt with the learned potential PET-MAD, and partly relaxed in r²SCAN with the channel's inner planes held. The barriers use this stack's line-up, HSE06 edges for the channel, and dielectric-dependent PBE0 edges for the vibrating glass. The channel is two mirrored halves, whose backs are capped with hydrogen and face each other across a gap.", "check_against_measurements": {"summary": "Barriers for holes were compared with 18 photoemission values from three groups, mostly of simple oxides on GaN. A change of insulator within one group's values was 0.63 eV off, against 1.03 eV for predicting no change, but among the metal oxides alone it was hardly better than predicting no change. Barriers for electrons failed the same check (1.6 eV off, no better than no change), and oxynitrides, the interface's own dipole and the other properties are unchecked.", "properties": {"barrier for holes": {"bar": "missed, with an error in a change of 0.63 eV, where 0.5 was allowed and predicting no change gives 1.03", "least_change_taken_as_resolved": "0.65 eV"}}, "failed": {"barrier for electrons": "an error in a change of 1.63 eV, against a bar of 0.50 and 1.60 for predicting no change"}}, "known_limit": "Against 12 measured cases on GaN and SiC, ten of this method's conduction edges were within about 0.8 eV, as often high as low. MgO's was about 3 eV too low, and that of an oxide of Al and Ti 1.5 eV too high. So a change in the barrier for electrons between insulators was no better than predicting none.", "caveats": ["By our own rule, a cell is partly crystallised if its cations' strongest Bragg peak is over half a perfect crystal's. Glassy ones have 0.15 to 0.4 of it, and some lie between.", "The hybrid's gaps of these glasses can miss those of real films by about 2 eV either way. Silica's is 9.9 eV against a measured 8.9 (Afanas'ev and Stesmans, 2000), and MgO's barriers on GaN are 2.3 eV for holes and 0.1 for electrons, against a measured 1.2 and 2.8 (Supardan and colleagues, 2019)."], "quench_ps": 13.8, "partly_crystallised": false, "strongest_bragg_peak_of_the_cations": 0.251, "barriers_ev": {"electrons": 1.655, "holes": -0.81}, "r2scan_gap_at_one_k_point_ev": 0.819, "largest_force_left_ev_angstrom": 0.16, "structure_from_learned_potential": {"lattice_angstrom": [[9.567, 5.524, 0.0], [-9.567, 5.524, 0.0], [0.0, 0.0, 48.031]], "sites_fractional": [["Ga", 0.0033, 0.5017, 0.5846], ["Ga", 0.1716, 0.8374, 0.5749], ["Ga", 0.0042, 0.0071, 0.5856], ["Ga", 0.1712, 0.3383, 0.5841], ["Ga", 0.3394, 0.6666, 0.5816], ["Ga", 0.3364, 0.171, 0.5858], ["Ga", 0.5053, 0.5029, 0.5841], ["Ga", 0.671, 0.8354, 0.5855], ["Ga", 0.5045, 0.9984, 0.5851], ["Ga", 0.6677, 0.3321, 0.5853], ["Ga", 0.8366, 0.6705, 0.5839], ["Ga", 0.8392, 0.1701, 0.5852], ["N", 0.1693, 0.6681, 0.57], ["N", 0.3398, 0.0051, 0.5711], ["N", 0.171, 0.1699, 0.5714], ["N", 0.3382, 0.4996, 0.5697], ["N", 0.5053, 0.8359, 0.5704], ["N", 0.5034, 0.3333, 0.5711], ["N", 0.6715, 0.6702, 0.5707], ["N", 0.8364, 0.0023, 0.5713], ["N", 0.6694, 0.1668, 0.5718], ["N", 0.8351, 0.5011, 0.5718], ["N", 0.0036, 0.8386, 0.5708], ["N", 0.0046, 0.338, 0.5706], ["Ga", 0.1665, 0.6642, 0.5287], ["Ga", 0.3373, 0.0039, 0.5293], ["Ga", 0.1673, 0.1671, 0.5306], ["Ga", 0.3339, 0.4988, 0.5296], ["Ga", 0.5017, 0.8343, 0.53], ["Ga", 0.5008, 0.3336, 0.5305], ["Ga", 0.6665, 0.6672, 0.5302], ["Ga", 0.8332, 0.0003, 0.5307], ["Ga", 0.6677, 0.1671, 0.5307], ["Ga", 0.833, 0.4995, 0.5306], ["Ga", 0.9978, 0.8342, 0.5292], ["Ga", 0.0005, 0.3334, 0.5302], ["N", 0.0, 0.5, 0.5168], ["N", 0.1667, 0.8333, 0.5168], ["N", 0.0, 0.0, 0.5168], ["N", 0.1667, 0.3333, 0.5168], ["N", 0.3333, 0.6667, 0.5168], ["N", 0.3333, 0.1667, 0.5168], ["N", 0.5, 0.5, 0.5168], ["N", 0.6667, 0.8333, 0.5168], ["N", 0.5, 0.0, 0.5168], ["N", 0.6667, 0.3333, 0.5168], ["N", 0.8333, 0.6667, 0.5168], ["N", 0.8333, 0.1667, 0.5168], ["Ga", 0.0, 0.5, 0.476], ["Ga", 0.1667, 0.8333, 0.476], ["Ga", 0.0, 0.0, 0.476], ["Ga", 0.1667, 0.3333, 0.476], ["Ga", 0.3333, 0.6667, 0.476], ["Ga", 0.3333, 0.1667, 0.476], ["Ga", 0.5, 0.5, 0.476], ["Ga", 0.6667, 0.8333, 0.476], ["Ga", 0.5, 0.0, 0.476], ["Ga", 0.6667, 0.3333, 0.476], ["Ga", 0.8333, 0.6667, 0.476], ["Ga", 0.8333, 0.1667, 0.476], ["N", 0.1667, 0.6667, 0.4627], ["N", 0.3333, 1.0, 0.4627], ["N", 0.1667, 0.1667, 0.4627], ["N", 0.3333, 0.5, 0.4627], ["N", 0.5, 0.8333, 0.4627], ["N", 0.5, 0.3333, 0.4627], ["N", 0.6667, 0.6667, 0.4627], ["N", 0.8333, 1.0, 0.4627], ["N", 0.6667, 0.1667, 0.4627], ["N", 0.8333, 0.5, 0.4627], ["N", 0.0, 0.8333, 0.4627], ["N", 1.0, 0.3333, 0.4627], ["Ga", 0.1667, 0.6667, 0.4219], ["Ga", 0.3333, 1.0, 0.4219], ["Ga", 0.1667, 0.1667, 0.4219], ["Ga", 0.3333, 0.5, 0.4219], ["Ga", 0.5, 0.8333, 0.4219], ["Ga", 0.5, 0.3333, 0.4219], ["Ga", 0.6667, 0.6667, 0.4219], ["Ga", 0.8333, 1.0, 0.4219], ["Ga", 0.6667, 0.1667, 0.4219], ["Ga", 0.8333, 0.5, 0.4219], ["Ga", 0.0, 0.8333, 0.4219], ["Ga", 1.0, 0.3333, 0.4219], ["N", 0.0, 0.5, 0.4086], ["N", 0.1667, 0.8333, 0.4086], ["N", 0.0, 0.0, 0.4086], ["N", 0.1667, 0.3333, 0.4086], ["N", 0.3333, 0.6667, 0.4086], ["N", 0.3333, 0.1667, 0.4086], ["N", 0.5, 0.5, 0.4086], ["N", 0.6667, 0.8333, 0.4086], ["N", 0.5, 0.0, 0.4086], ["N", 0.6667, 0.3333, 0.4086], ["N", 0.8333, 0.6667, 0.4086], ["N", 0.8333, 0.1667, 0.4086], ["Ga", 0.0, 0.5, 0.3679], ["Ga", 0.1667, 0.8333, 0.3679], ["Ga", 0.0, 0.0, 0.3679], ["Ga", 0.1667, 0.3333, 0.3679], ["Ga", 0.3333, 0.6667, 0.3679], ["Ga", 0.3333, 0.1667, 0.3679], ["Ga", 0.5, 0.5, 0.3679], ["Ga", 0.6667, 0.8333, 0.3679], ["Ga", 0.5, 0.0, 0.3679], ["Ga", 0.6667, 0.3333, 0.3679], ["Ga", 0.8333, 0.6667, 0.3679], ["Ga", 0.8333, 0.1667, 0.3679], ["N", 0.1667, 0.6667, 0.3545], ["N", 0.3333, 1.0, 0.3545], ["N", 0.1667, 0.1667, 0.3545], ["N", 0.3333, 0.5, 0.3545], ["N", 0.5, 0.8333, 0.3545], ["N", 0.5, 0.3333, 0.3545], ["N", 0.6667, 0.6667, 0.3545], ["N", 0.8333, 1.0, 0.3545], ["N", 0.6667, 0.1667, 0.3545], ["N", 0.8333, 0.5, 0.3545], ["N", 0.0, 0.8333, 0.3545], ["N", 1.0, 0.3333, 0.3545], ["H", 0.3333, 1.0, 0.3333], ["H", 0.1667, 0.1667, 0.3333], ["H", 0.3333, 0.5, 0.3333], ["H", 0.5, 0.8333, 0.3333], ["H", 0.6667, 0.6667, 0.3333], ["H", 0.6667, 0.1667, 0.3333], ["H", 0.8333, 0.5, 0.3333], ["H", 0.0, 0.8333, 0.3333], ["H", 1.0, 0.3333, 0.3333], ["Ga", 0.9919, 0.497, 0.9981], ["Ga", 0.1673, 0.8315, 1.0], ["Ga", 0.0031, 0.0022, 0.0086], ["Ga", 0.176, 0.3483, 0.9946], ["Ga", 0.337, 0.6717, 0.0003], ["Ga", 0.3261, 0.1609, 0.9997], ["Ga", 0.5067, 0.4962, 0.995], ["Ga", 0.6705, 0.8299, 0.0002], ["Ga", 0.5008, 0.004, 0.0003], ["Ga", 0.6647, 0.3321, 0.0093], ["Ga", 0.8308, 0.6663, 0.9994], ["Ga", 0.8417, 0.1677, 0.9995], ["N", 0.1621, 0.6618, 0.0126], ["N", 0.3321, 0.9992, 0.0138], ["N", 0.1668, 0.1752, 0.013], ["N", 0.3434, 0.5045, 0.0116], ["N", 0.5071, 0.8394, 0.0133], ["N", 0.4937, 0.3269, 0.0137], ["N", 0.6644, 0.6621, 0.0131], ["N", 0.8332, 0.9986, 0.0144], ["N", 0.6736, 0.1676, 0.0135], ["N", 0.8316, 0.5018, 0.0145], ["N", 0.9994, 0.832, 0.0139], ["N", 0.0056, 0.3376, 0.012], ["Ga", 0.1662, 0.6654, 0.0536], ["Ga", 0.3331, 0.9999, 0.0542], ["Ga", 0.1689, 0.171, 0.0545], ["Ga", 0.335, 0.5003, 0.0526], ["Ga", 0.5007, 0.8336, 0.054], ["Ga", 0.4969, 0.3335, 0.0548], ["Ga", 0.6654, 0.6651, 0.0535], ["Ga", 0.8311, 0.9995, 0.0553], ["Ga", 0.6675, 0.1644, 0.055], ["Ga", 0.836, 0.5025, 0.0552], ["Ga", 1.0, 0.8311, 0.055], ["Ga", 0.0023, 0.3348, 0.053], ["N", 0.0, 0.5, 0.0674], ["N", 0.1667, 0.8333, 0.0674], ["N", 0.0, 0.0, 0.0674], ["N", 0.1667, 0.3333, 0.0674], ["N", 0.3333, 0.6667, 0.0674], ["N", 0.3333, 0.1667, 0.0674], ["N", 0.5, 0.5, 0.0674], ["N", 0.6667, 0.8333, 0.0674], ["N", 0.5, 0.0, 0.0674], ["N", 0.6667, 0.3333, 0.0674], ["N", 0.8333, 0.6667, 0.0674], ["N", 0.8333, 0.1667, 0.0674], ["Ga", 0.0, 0.5, 0.1081], ["Ga", 0.1667, 0.8333, 0.1081], ["Ga", 0.0, 0.0, 0.1081], ["Ga", 0.1667, 0.3333, 0.1081], ["Ga", 0.3333, 0.6667, 0.1081], ["Ga", 0.3333, 0.1667, 0.1081], ["Ga", 0.5, 0.5, 0.1081], ["Ga", 0.6667, 0.8333, 0.1081], ["Ga", 0.5, 0.0, 0.1081], ["Ga", 0.6667, 0.3333, 0.1081], ["Ga", 0.8333, 0.6667, 0.1081], ["Ga", 0.8333, 0.1667, 0.1081], ["N", 0.1667, 0.6667, 0.1215], ["N", 0.3333, 1.0, 0.1215], ["N", 0.1667, 0.1667, 0.1215], ["N", 0.3333, 0.5, 0.1215], ["N", 0.5, 0.8333, 0.1215], ["N", 0.5, 0.3333, 0.1215], ["N", 0.6667, 0.6667, 0.1215], ["N", 0.8333, 1.0, 0.1215], ["N", 0.6667, 0.1667, 0.1215], ["N", 0.8333, 0.5, 0.1215], ["N", 0.0, 0.8333, 0.1215], ["N", 1.0, 0.3333, 0.1215], ["Ga", 0.1667, 0.6667, 0.1622], ["Ga", 0.3333, 1.0, 0.1622], ["Ga", 0.1667, 0.1667, 0.1622], ["Ga", 0.3333, 0.5, 0.1622], ["Ga", 0.5, 0.8333, 0.1622], ["Ga", 0.5, 0.3333, 0.1622], ["Ga", 0.6667, 0.6667, 0.1622], ["Ga", 0.8333, 1.0, 0.1622], ["Ga", 0.6667, 0.1667, 0.1622], ["Ga", 0.8333, 0.5, 0.1622], ["Ga", 0.0, 0.8333, 0.1622], ["Ga", 1.0, 0.3333, 0.1622], ["N", 0.0, 0.5, 0.1755], ["N", 0.1667, 0.8333, 0.1755], ["N", 0.0, 0.0, 0.1755], ["N", 0.1667, 0.3333, 0.1755], ["N", 0.3333, 0.6667, 0.1755], ["N", 0.3333, 0.1667, 0.1755], ["N", 0.5, 0.5, 0.1755], ["N", 0.6667, 0.8333, 0.1755], ["N", 0.5, 0.0, 0.1755], ["N", 0.6667, 0.3333, 0.1755], ["N", 0.8333, 0.6667, 0.1755], ["N", 0.8333, 0.1667, 0.1755], ["Ga", 0.0, 0.5, 0.2163], ["Ga", 0.1667, 0.8333, 0.2163], ["Ga", 0.0, 0.0, 0.2163], ["Ga", 0.1667, 0.3333, 0.2163], ["Ga", 0.3333, 0.6667, 0.2163], ["Ga", 0.3333, 0.1667, 0.2163], ["Ga", 0.5, 0.5, 0.2163], ["Ga", 0.6667, 0.8333, 0.2163], ["Ga", 0.5, 0.0, 0.2163], ["Ga", 0.6667, 0.3333, 0.2163], ["Ga", 0.8333, 0.6667, 0.2163], ["Ga", 0.8333, 0.1667, 0.2163], ["N", 0.1667, 0.6667, 0.2296], ["N", 0.3333, 1.0, 0.2296], ["N", 0.1667, 0.1667, 0.2296], ["N", 0.3333, 0.5, 0.2296], ["N", 0.5, 0.8333, 0.2296], ["N", 0.5, 0.3333, 0.2296], ["N", 0.6667, 0.6667, 0.2296], ["N", 0.8333, 1.0, 0.2296], ["N", 0.6667, 0.1667, 0.2296], ["N", 0.8333, 0.5, 0.2296], ["N", 0.0, 0.8333, 0.2296], ["N", 1.0, 0.3333, 0.2296], ["H", 0.3333, 1.0, 0.2509], ["H", 0.1667, 0.1667, 0.2509], ["H", 0.3333, 0.5, 0.2509], ["H", 0.5, 0.8333, 0.2509], ["H", 0.6667, 0.6667, 0.2509], ["H", 0.6667, 0.1667, 0.2509], ["H", 0.8333, 0.5, 0.2509], ["H", 0.0, 0.8333, 0.2509], ["H", 1.0, 0.3333, 0.2509], ["Y", 0.8969, 0.7804, 0.8673], ["Y", 0.6692, 0.6602, 0.9298], ["O", 0.8584, 0.0354, 0.6713], ["O", 0.3871, 0.0642, 0.6935], ["Y", 0.6968, 0.384, 0.9396], ["O", 0.6683, 0.3229, 0.6249], ["O", 0.8789, 0.4318, 0.8087], ["O", 0.1407, 0.3963, 0.7641], ["Y", 0.8936, 0.9988, 0.9349], ["Y", 0.3434, 0.3497, 0.6493], ["Y", 0.3735, 0.8435, 0.8122], ["O", 0.17, 0.6068, 0.8092], ["Y", 0.4851, 0.8059, 0.6471], ["Sc", 0.5764, 0.8269, 0.8756], ["Y", 0.1505, 0.6003, 0.7627], ["N", 0.8269, 0.6779, 0.8209], ["N", 0.5876, 0.7694, 0.8031], ["N", 0.2068, 0.3914, 0.9555], ["Y", 0.6876, 0.5186, 0.648], ["O", 0.9581, 0.1878, 0.7226], ["O", 0.1691, 0.2061, 0.677], ["O", 0.8962, 0.171, 0.8015], ["O", 0.7894, 0.5417, 0.908], ["O", 0.978, 0.3202, 0.8566], ["Y", 0.7505, 0.4847, 0.7819], ["O", 0.2827, 0.1429, 0.9622], ["O", 0.1577, 0.8678, 0.9053], ["O", 0.7974, 0.2904, 0.9118], ["Y", 0.9996, 0.6993, 0.9332], ["N", 0.1712, 0.8862, 0.8113], ["Y", 0.9922, 0.3342, 0.9354], ["O", 0.1942, 0.1289, 0.7448], ["Y", 0.7425, 0.0562, 0.7052], ["Y", 0.1743, 0.0414, 0.7011], ["O", 0.0192, 0.1787, 0.9094], ["N", 0.3288, 0.5163, 0.675], ["O", 0.4896, 0.9813, 0.6238], ["N", 0.5339, 0.8328, 0.6959], ["N", 0.4814, 0.6797, 0.9135], ["Y", 0.0977, 0.8819, 0.7672], ["O", 0.2439, 0.7397, 0.6629], ["Y", 0.5172, 0.6192, 0.6998], ["Sc", 0.0115, 0.6637, 0.8183], ["Sc", 0.1256, 0.0489, 0.8196], ["N", 0.358, 0.8137, 0.7596], ["N", 0.7122, 0.0314, 0.8542], ["O", 0.0202, 0.8471, 0.6763], ["Y", 0.5254, 0.0714, 0.7611], ["O", 0.0216, 0.6623, 0.8611], ["O", 0.4366, 0.9273, 0.9057], ["Y", 0.3201, 0.8104, 0.707], ["Y", 0.5403, 0.776, 0.7594], ["O", 0.8833, 0.8208, 0.9135], ["O", 0.7075, 0.6707, 0.6782], ["Y", 0.1401, 0.3803, 0.707], ["O", 0.5486, 0.4571, 0.798], ["O", 0.15, 0.8549, 0.7236], ["O", 0.8295, 0.6582, 0.9618], ["O", 0.8596, 0.6913, 0.6224], ["Y", 0.018, 0.1633, 0.7637], ["Y", 0.2353, 0.7526, 0.8827], ["Sc", 0.5541, 0.257, 0.7067], ["Y", 0.7288, 0.2034, 0.8237], ["O", 0.4541, 0.548, 0.7428], ["O", 0.3454, 0.1703, 0.6241], ["O", 0.1576, 0.8366, 0.9625], ["O", 0.8699, 0.1514, 0.9625], ["O", 0.865, 0.1952, 0.6227], ["O", 0.3368, 0.6528, 0.6189], ["Y", 0.3254, 0.0007, 0.9356], ["Y", 0.0803, 0.3747, 0.8146], ["O", 0.1211, 0.5686, 0.9123], ["O", 0.0307, 0.3575, 0.6689], ["O", 0.5185, 0.3521, 0.675], ["O", 0.1758, 0.3469, 0.6228], ["N", 0.5696, 0.3025, 0.7477], ["Y", 0.9697, 0.6556, 0.7127], ["Y", 0.7927, 0.9435, 0.8169], ["O", 0.02, 0.523, 0.6231], ["O", 0.3989, 0.7825, 0.8545], ["O", 0.93, 0.4681, 0.961], ["O", 0.3579, 0.7228, 0.9635], ["Sc", 0.2951, 0.5836, 0.9342], ["N", 0.5394, 0.4611, 0.9573], ["Y", 0.4875, 0.139, 0.6488], ["O", 0.6649, 0.8283, 0.6237], ["Sc", 0.1938, 0.5273, 0.6465], ["O", 0.7006, 0.835, 0.9616], ["O", 0.7243, 0.9814, 0.9086], ["O", 0.6836, 0.2954, 0.8596], ["Sc", 0.6207, 0.6232, 0.8237], ["O", 0.9766, 0.0031, 0.8503], ["Y", 0.3508, 0.316, 0.9354], ["Y", 0.0497, 0.7182, 0.6461], ["O", 0.2016, 0.2462, 0.8044], ["O", 0.1287, 0.5856, 0.7161], ["Y", 0.8801, 0.4442, 0.876], ["O", 0.9808, 0.9739, 0.7886], ["N", 0.5275, 0.0689, 0.8036], ["O", 0.507, 0.0333, 0.9627], ["O", 0.4921, 0.2237, 0.9179], ["Sc", 0.9086, 0.1267, 0.873], ["Y", 0.5499, 0.883, 0.9403], ["Y", 0.6111, 0.1313, 0.8899], ["O", 0.8868, 0.5422, 0.6709], ["Sc", 0.012, 0.1761, 0.6469], ["O", 0.6783, 0.7302, 0.8627], ["Y", 0.847, 0.3392, 0.6511], ["Y", 0.3911, 0.3521, 0.7674], ["N", 0.9575, 0.6441, 0.7602], ["Y", 0.8382, 0.8554, 0.652], ["O", 0.5187, 0.4953, 0.6218], ["O", 0.0038, 0.0149, 0.6236], ["O", 0.6766, 0.0044, 0.7493], ["O", 0.6802, 0.2043, 0.6838]]}, "structure_after_r2scan": {"lattice_angstrom": [[9.567, 5.524, 0.0], [-9.567, 5.524, 0.0], [0.0, 0.0, 48.031]], "sites_fractional": [["Ga", 0.9987, 0.4983, 0.5845], ["Ga", 0.1694, 0.8353, 0.5751], ["Ga", 0.0003, 0.0044, 0.5861], ["Ga", 0.167, 0.3351, 0.5842], ["Ga", 0.3354, 0.6637, 0.5815], ["Ga", 0.3327, 0.1682, 0.5855], ["Ga", 0.5007, 0.4997, 0.5844], ["Ga", 0.6664, 0.832, 0.5857], ["Ga", 0.5014, 0.9962, 0.585], ["Ga", 0.6636, 0.3293, 0.5855], ["Ga", 0.8319, 0.667, 0.584], ["Ga", 0.8352, 0.1671, 0.5855], ["N", 0.1657, 0.6655, 0.5698], ["N", 0.3372, 0.003, 0.5708], ["N", 0.1669, 0.1668, 0.5713], ["N", 0.3344, 0.4965, 0.5696], ["N", 0.5018, 0.8334, 0.5703], ["N", 0.5001, 0.3311, 0.571], ["N", 0.6674, 0.6673, 0.5707], ["N", 0.8327, 0.9994, 0.5714], ["N", 0.6663, 0.1648, 0.5717], ["N", 0.8311, 0.4984, 0.5716], ["N", 0.0008, 0.836, 0.5711], ["N", 0.0007, 0.3348, 0.5706], ["Ga", 0.1661, 0.664, 0.5289], ["Ga", 0.337, 0.0037, 0.5295], ["Ga", 0.1667, 0.1669, 0.5308], ["Ga", 0.3336, 0.4983, 0.5298], ["Ga", 0.5015, 0.8342, 0.5302], ["Ga", 0.5005, 0.3334, 0.5307], ["Ga", 0.6659, 0.6669, 0.5305], ["Ga", 0.8327, 0.0, 0.531], ["Ga", 0.6674, 0.167, 0.531], ["Ga", 0.8324, 0.4991, 0.5308], ["Ga", 0.9974, 0.8341, 0.5296], ["Ga", 0.0, 0.3329, 0.5304], ["N", 0.0, 0.5, 0.5168], ["N", 0.1667, 0.8333, 0.5168], ["N", 0.0, 0.0, 0.5168], ["N", 0.1667, 0.3333, 0.5168], ["N", 0.3333, 0.6667, 0.5168], ["N", 0.3333, 0.1667, 0.5168], ["N", 0.5, 0.5, 0.5168], ["N", 0.6667, 0.8333, 0.5168], ["N", 0.5, 0.0, 0.5168], ["N", 0.6667, 0.3333, 0.5168], ["N", 0.8333, 0.6667, 0.5168], ["N", 0.8333, 0.1667, 0.5168], ["Ga", 0.0, 0.5, 0.476], ["Ga", 0.1667, 0.8333, 0.476], ["Ga", 0.0, 0.0, 0.476], ["Ga", 0.1667, 0.3333, 0.476], ["Ga", 0.3333, 0.6667, 0.476], ["Ga", 0.3333, 0.1667, 0.476], ["Ga", 0.5, 0.5, 0.476], ["Ga", 0.6667, 0.8333, 0.476], ["Ga", 0.5, 0.0, 0.476], ["Ga", 0.6667, 0.3333, 0.476], ["Ga", 0.8333, 0.6667, 0.476], ["Ga", 0.8333, 0.1667, 0.476], ["N", 0.1667, 0.6667, 0.4627], ["N", 0.3333, 1.0, 0.4627], ["N", 0.1667, 0.1667, 0.4627], ["N", 0.3333, 0.5, 0.4627], ["N", 0.5, 0.8333, 0.4627], ["N", 0.5, 0.3333, 0.4627], ["N", 0.6667, 0.6667, 0.4627], ["N", 0.8333, 1.0, 0.4627], ["N", 0.6667, 0.1667, 0.4627], ["N", 0.8333, 0.5, 0.4627], ["N", 0.0, 0.8333, 0.4627], ["N", 1.0, 0.3333, 0.4627], ["Ga", 0.1667, 0.6667, 0.4219], ["Ga", 0.3333, 1.0, 0.4219], ["Ga", 0.1667, 0.1667, 0.4219], ["Ga", 0.3333, 0.5, 0.4219], ["Ga", 0.5, 0.8333, 0.4219], ["Ga", 0.5, 0.3333, 0.4219], ["Ga", 0.6667, 0.6667, 0.4219], ["Ga", 0.8333, 1.0, 0.4219], ["Ga", 0.6667, 0.1667, 0.4219], ["Ga", 0.8333, 0.5, 0.4219], ["Ga", 0.0, 0.8333, 0.4219], ["Ga", 1.0, 0.3333, 0.4219], ["N", 0.0, 0.5, 0.4086], ["N", 0.1667, 0.8333, 0.4086], ["N", 0.0, 0.0, 0.4086], ["N", 0.1667, 0.3333, 0.4086], ["N", 0.3333, 0.6667, 0.4086], ["N", 0.3333, 0.1667, 0.4086], ["N", 0.5, 0.5, 0.4086], ["N", 0.6667, 0.8333, 0.4086], ["N", 0.5, 0.0, 0.4086], ["N", 0.6667, 0.3333, 0.4086], ["N", 0.8333, 0.6667, 0.4086], ["N", 0.8333, 0.1667, 0.4086], ["Ga", 0.0, 0.5, 0.3679], ["Ga", 0.1667, 0.8333, 0.3679], ["Ga", 0.0, 0.0, 0.3679], ["Ga", 0.1667, 0.3333, 0.3679], ["Ga", 0.3333, 0.6667, 0.3679], ["Ga", 0.3333, 0.1667, 0.3679], ["Ga", 0.5, 0.5, 0.3679], ["Ga", 0.6667, 0.8333, 0.3679], ["Ga", 0.5, 0.0, 0.3679], ["Ga", 0.6667, 0.3333, 0.3679], ["Ga", 0.8333, 0.6667, 0.3679], ["Ga", 0.8333, 0.1667, 0.3679], ["N", 0.1667, 0.6667, 0.3545], ["N", 0.3333, 1.0, 0.3545], ["N", 0.1667, 0.1667, 0.3545], ["N", 0.3333, 0.5, 0.3545], ["N", 0.5, 0.8333, 0.3545], ["N", 0.5, 0.3333, 0.3545], ["N", 0.6667, 0.6667, 0.3545], ["N", 0.8333, 1.0, 0.3545], ["N", 0.6667, 0.1667, 0.3545], ["N", 0.8333, 0.5, 0.3545], ["N", 0.0, 0.8333, 0.3545], ["N", 1.0, 0.3333, 0.3545], ["H", 0.3333, 1.0, 0.3333], ["H", 0.1667, 0.1667, 0.3333], ["H", 0.3333, 0.5, 0.3333], ["H", 0.5, 0.8333, 0.3333], ["H", 0.6667, 0.6667, 0.3333], ["H", 0.6667, 0.1667, 0.3333], ["H", 0.8333, 0.5, 0.3333], ["H", 0.0, 0.8333, 0.3333], ["H", 1.0, 0.3333, 0.3333], ["Ga", 0.9867, 0.4935, 0.9977], ["Ga", 0.1644, 0.8291, 0.9995], ["Ga", 0.0025, 0.0031, 0.0079], ["Ga", 0.1734, 0.3477, 0.9941], ["Ga", 0.3344, 0.6705, 0.0002], ["Ga", 0.3244, 0.1605, 0.9999], ["Ga", 0.5059, 0.4939, 0.9959], ["Ga", 0.6688, 0.8297, 1.0], ["Ga", 0.5002, 0.005, 0.9998], ["Ga", 0.6642, 0.3348, 0.0079], ["Ga", 0.8314, 0.6699, 0.9996], ["Ga", 0.8405, 0.1666, 0.9988], ["N", 0.1591, 0.6593, 0.0125], ["N", 0.3305, 0.9976, 0.0135], ["N", 0.1658, 0.1757, 0.0131], ["N", 0.3417, 0.5041, 0.0115], ["N", 0.5051, 0.8393, 0.0131], ["N", 0.492, 0.325, 0.0144], ["N", 0.6635, 0.6627, 0.0133], ["N", 0.832, 0.998, 0.0143], ["N", 0.6731, 0.1694, 0.013], ["N", 0.8306, 0.504, 0.0145], ["N", 0.0004, 0.8342, 0.0142], ["N", 0.0033, 0.3364, 0.0119], ["Ga", 0.1654, 0.6649, 0.0532], ["Ga", 0.3328, 0.9996, 0.0538], ["Ga", 0.1686, 0.171, 0.0542], ["Ga", 0.3347, 0.5001, 0.0524], ["Ga", 0.5005, 0.8337, 0.0536], ["Ga", 0.497, 0.3331, 0.0548], ["Ga", 0.6653, 0.6652, 0.0535], ["Ga", 0.8312, 0.9995, 0.0549], ["Ga", 0.6676, 0.1651, 0.0544], ["Ga", 0.8356, 0.5025, 0.0549], ["Ga", 0.0002, 0.8317, 0.0548], ["Ga", 0.0021, 0.3347, 0.0526], ["N", 0.0, 0.5, 0.0674], ["N", 0.1667, 0.8333, 0.0674], ["N", 0.0, 0.0, 0.0674], ["N", 0.1667, 0.3333, 0.0674], ["N", 0.3333, 0.6667, 0.0674], ["N", 0.3333, 0.1667, 0.0674], ["N", 0.5, 0.5, 0.0674], ["N", 0.6667, 0.8333, 0.0674], ["N", 0.5, 0.0, 0.0674], ["N", 0.6667, 0.3333, 0.0674], ["N", 0.8333, 0.6667, 0.0674], ["N", 0.8333, 0.1667, 0.0674], ["Ga", 0.0, 0.5, 0.1081], ["Ga", 0.1667, 0.8333, 0.1081], ["Ga", 0.0, 0.0, 0.1081], ["Ga", 0.1667, 0.3333, 0.1081], ["Ga", 0.3333, 0.6667, 0.1081], ["Ga", 0.3333, 0.1667, 0.1081], ["Ga", 0.5, 0.5, 0.1081], ["Ga", 0.6667, 0.8333, 0.1081], ["Ga", 0.5, 0.0, 0.1081], ["Ga", 0.6667, 0.3333, 0.1081], ["Ga", 0.8333, 0.6667, 0.1081], ["Ga", 0.8333, 0.1667, 0.1081], ["N", 0.1667, 0.6667, 0.1215], ["N", 0.3333, 1.0, 0.1215], ["N", 0.1667, 0.1667, 0.1215], ["N", 0.3333, 0.5, 0.1215], ["N", 0.5, 0.8333, 0.1215], ["N", 0.5, 0.3333, 0.1215], ["N", 0.6667, 0.6667, 0.1215], ["N", 0.8333, 1.0, 0.1215], ["N", 0.6667, 0.1667, 0.1215], ["N", 0.8333, 0.5, 0.1215], ["N", 0.0, 0.8333, 0.1215], ["N", 1.0, 0.3333, 0.1215], ["Ga", 0.1667, 0.6667, 0.1622], ["Ga", 0.3333, 1.0, 0.1622], ["Ga", 0.1667, 0.1667, 0.1622], ["Ga", 0.3333, 0.5, 0.1622], ["Ga", 0.5, 0.8333, 0.1622], ["Ga", 0.5, 0.3333, 0.1622], ["Ga", 0.6667, 0.6667, 0.1622], ["Ga", 0.8333, 1.0, 0.1622], ["Ga", 0.6667, 0.1667, 0.1622], ["Ga", 0.8333, 0.5, 0.1622], ["Ga", 0.0, 0.8333, 0.1622], ["Ga", 1.0, 0.3333, 0.1622], ["N", 0.0, 0.5, 0.1755], ["N", 0.1667, 0.8333, 0.1755], ["N", 0.0, 0.0, 0.1755], ["N", 0.1667, 0.3333, 0.1755], ["N", 0.3333, 0.6667, 0.1755], ["N", 0.3333, 0.1667, 0.1755], ["N", 0.5, 0.5, 0.1755], ["N", 0.6667, 0.8333, 0.1755], ["N", 0.5, 0.0, 0.1755], ["N", 0.6667, 0.3333, 0.1755], ["N", 0.8333, 0.6667, 0.1755], ["N", 0.8333, 0.1667, 0.1755], ["Ga", 0.0, 0.5, 0.2163], ["Ga", 0.1667, 0.8333, 0.2163], ["Ga", 0.0, 0.0, 0.2163], ["Ga", 0.1667, 0.3333, 0.2163], ["Ga", 0.3333, 0.6667, 0.2163], ["Ga", 0.3333, 0.1667, 0.2163], ["Ga", 0.5, 0.5, 0.2163], ["Ga", 0.6667, 0.8333, 0.2163], ["Ga", 0.5, 0.0, 0.2163], ["Ga", 0.6667, 0.3333, 0.2163], ["Ga", 0.8333, 0.6667, 0.2163], ["Ga", 0.8333, 0.1667, 0.2163], ["N", 0.1667, 0.6667, 0.2296], ["N", 0.3333, 1.0, 0.2296], ["N", 0.1667, 0.1667, 0.2296], ["N", 0.3333, 0.5, 0.2296], ["N", 0.5, 0.8333, 0.2296], ["N", 0.5, 0.3333, 0.2296], ["N", 0.6667, 0.6667, 0.2296], ["N", 0.8333, 1.0, 0.2296], ["N", 0.6667, 0.1667, 0.2296], ["N", 0.8333, 0.5, 0.2296], ["N", 0.0, 0.8333, 0.2296], ["N", 1.0, 0.3333, 0.2296], ["H", 0.3333, 1.0, 0.2509], ["H", 0.1667, 0.1667, 0.2509], ["H", 0.3333, 0.5, 0.2509], ["H", 0.5, 0.8333, 0.2509], ["H", 0.6667, 0.6667, 0.2509], ["H", 0.6667, 0.1667, 0.2509], ["H", 0.8333, 0.5, 0.2509], ["H", 0.0, 0.8333, 0.2509], ["H", 1.0, 0.3333, 0.2509], ["Y", 0.8646, 0.7757, 0.8634], ["Y", 0.6632, 0.6503, 0.9311], ["O", 0.8484, 0.0276, 0.672], ["O", 0.3691, 0.0544, 0.6926], ["Y", 0.6814, 0.3589, 0.939], ["O", 0.6598, 0.3187, 0.6247], ["O", 0.8582, 0.43, 0.8088], ["O", 0.097, 0.3947, 0.7636], ["Y", 0.8806, 0.9898, 0.9326], ["Y", 0.3316, 0.3412, 0.6494], ["Y", 0.3739, 0.8092, 0.8115], ["O", 0.1484, 0.6101, 0.8078], ["Y", 0.4724, 0.7989, 0.647], ["Sc", 0.5523, 0.8109, 0.8767], ["Y", 0.1251, 0.6048, 0.7611], ["N", 0.7944, 0.6578, 0.8191], ["N", 0.5469, 0.7523, 0.8016], ["N", 0.2005, 0.3883, 0.9551], ["Y", 0.6761, 0.5113, 0.6486], ["O", 0.9338, 0.1987, 0.7205], ["O", 0.1576, 0.2003, 0.6769], ["O", 0.8637, 0.173, 0.8008], ["O", 0.7734, 0.5273, 0.9104], ["O", 0.9494, 0.3155, 0.8556], ["Y", 0.7286, 0.4818, 0.7821], ["O", 0.2762, 0.1389, 0.9628], ["O", 0.1488, 0.8687, 0.9063], ["O", 0.7848, 0.2772, 0.9099], ["Y", 0.9867, 0.6961, 0.9318], ["N", 0.1215, 0.8842, 0.8086], ["Y", 0.9816, 0.3267, 0.9338], ["O", 0.1468, 0.113, 0.7436], ["Y", 0.725, 0.0464, 0.7044], ["Y", 0.1572, 0.033, 0.7012], ["O", 0.0015, 0.1718, 0.9077], ["N", 0.3189, 0.5126, 0.6735], ["O", 0.4843, 0.9786, 0.6234], ["N", 0.5181, 0.8236, 0.6956], ["N", 0.4735, 0.6662, 0.9152], ["Y", 0.0451, 0.8753, 0.7657], ["O", 0.2338, 0.7361, 0.6616], ["Y", 0.5022, 0.6101, 0.6989], ["Sc", 0.9922, 0.668, 0.8178], ["Sc", 0.0796, 0.0445, 0.817], ["N", 0.3495, 0.8008, 0.7572], ["N", 0.6816, 0.0272, 0.8548], ["O", 0.0076, 0.8389, 0.676], ["Y", 0.5092, 0.0485, 0.761], ["O", 0.997, 0.6616, 0.8611], ["O", 0.4205, 0.9117, 0.9058], ["Y", 0.3035, 0.8056, 0.7064], ["Y", 0.5204, 0.7553, 0.7562], ["O", 0.8642, 0.8087, 0.9106], ["O", 0.7, 0.6638, 0.6794], ["Y", 0.1274, 0.3826, 0.7077], ["O", 0.5195, 0.4471, 0.7964], ["O", 0.1326, 0.8489, 0.7248], ["O", 0.8383, 0.6853, 0.9624], ["O", 0.8477, 0.6853, 0.6223], ["Y", 0.9749, 0.1591, 0.762], ["Y", 0.2112, 0.7468, 0.8817], ["Sc", 0.5334, 0.2431, 0.7071], ["Y", 0.7011, 0.203, 0.8238], ["O", 0.4144, 0.5214, 0.7398], ["O", 0.3357, 0.1626, 0.6237], ["O", 0.1506, 0.8259, 0.9622], ["O", 0.8699, 0.1465, 0.9621], ["O", 0.8543, 0.1886, 0.623], ["O", 0.3278, 0.6476, 0.6184], ["Y", 0.3153, 0.9928, 0.9359], ["Y", 0.0485, 0.3754, 0.8123], ["O", 0.1104, 0.569, 0.9126], ["O", 0.023, 0.3546, 0.6682], ["O", 0.5063, 0.3449, 0.6749], ["O", 0.1662, 0.3399, 0.6225], ["N", 0.5291, 0.2715, 0.7482], ["Y", 0.9497, 0.6544, 0.7108], ["Y", 0.7444, 0.9469, 0.8131], ["O", 0.0092, 0.5175, 0.6226], ["O", 0.3742, 0.7585, 0.8558], ["O", 0.9094, 0.4506, 0.9616], ["O", 0.3495, 0.7187, 0.9635], ["Sc", 0.2839, 0.5801, 0.9338], ["N", 0.5417, 0.4492, 0.9593], ["Y", 0.4773, 0.1326, 0.649], ["O", 0.6546, 0.8215, 0.6237], ["Sc", 0.1832, 0.522, 0.646], ["O", 0.6925, 0.8333, 0.9615], ["O", 0.7086, 0.9712, 0.9079], ["O", 0.6523, 0.2882, 0.8603], ["Sc", 0.5914, 0.612, 0.8218], ["O", 0.9343, 0.995, 0.8482], ["Y", 0.3494, 0.3139, 0.9362], ["Y", 0.0383, 0.7113, 0.6454], ["O", 0.1673, 0.2405, 0.8013], ["O", 0.1106, 0.5842, 0.7146], ["Y", 0.8533, 0.4374, 0.8745], ["O", 0.9291, 0.9668, 0.7869], ["N", 0.5199, 0.0362, 0.8032], ["O", 0.5083, 0.0357, 0.9622], ["O", 0.4756, 0.213, 0.9182], ["Sc", 0.8811, 0.1211, 0.8718], ["Y", 0.5398, 0.8751, 0.9401], ["Y", 0.5917, 0.1165, 0.8885], ["O", 0.8751, 0.5358, 0.6698], ["Sc", 0.0024, 0.1711, 0.6477], ["O", 0.6455, 0.714, 0.8607], ["Y", 0.8358, 0.3321, 0.6517], ["Y", 0.3605, 0.3309, 0.7665], ["N", 0.9226, 0.636, 0.7579], ["Y", 0.8268, 0.8485, 0.6521], ["O", 0.5086, 0.4888, 0.6219], ["O", 0.9942, 0.0095, 0.6238], ["O", 0.6738, 0.9872, 0.7496], ["O", 0.6642, 0.1959, 0.6834]]}, "definitions": "The barrier for holes is the channel's valence edge less the insulator's, and that for electrons is the insulator's conduction edge less the channel's. By our own rule, the glass's valence edge passes over one filled level for every 20 anions, which in oxides usually puts it 0.2 to 0.7 eV under the highest, and with nitrogen can put it further. Its conduction edge passes over up to as many empty levels that are spread over fewer than ten atoms.", "run_times": ["r²SCAN and HSE06 on the channel's crystal (4 atoms): 11 s on 16 vCPUs (Intel Xeon).", "melt, quench and vibrations of the glass with PET-MAD, 6 runs (104 atoms): 1,548 to 1,673 s each on 4 vCPUs (AMD EPYC).", "r²SCAN relaxation of the glass in the DFT code, 6 runs (104 atoms): 219 to 1,127 s each on 16 vCPUs (Intel Xeon).", "levels of the glass in the DFT code, once with HSE06 and twice with dielectric-dependent PBE0, 6 runs (104 atoms): 398 to 725 s each on 16 vCPUs (Intel Xeon).", "melt and quench of the insulator on the channel with PET-MAD, 10 runs (283 atoms): 1,204 to 2,532 s each on 16 vCPUs (AMD EPYC).", "r²SCAN relaxation of the stack in the DFT code, 10 runs (373 atoms): 457 to 1,214 s each on 16 vCPUs (Intel Xeon)."]}